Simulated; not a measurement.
{"title": "Selective deposition: HfCl₄ [hafnium tetrachloride] on a layer of the inhibitor aniline on amorphous HfO₂ with 6.7 F per nm²", "layer": {"each_molecule_binds_by": "aniline → aniline*", "molecules_in_the_full_cell": 4, "molecules_per_nm2": 3.3, "note": "The layer is taken as given here, whether or not it would form and last at a process's temperature."}, "notation": "A star marks what is bound to the surface, and an inhibitor's group is written as its formula in square brackets.", "series": [{"series": "Selective deposition: HfCl₄ [hafnium tetrachloride] on a layer of aniline on each surface", "what_changes": "the surface"}, {"series": "Selective deposition: each precursor on a layer of aniline on amorphous HfO₂ with 6.7 F per nm²", "what_changes": "the precursor"}, {"series": "Selective deposition: HfCl₄ [hafnium tetrachloride] on a layer of each inhibitor on amorphous HfO₂ with 6.7 F per nm²", "what_changes": "the inhibitor"}], "method": {"slab": "The slab was cut from a glass that the learned potential PET-MAD-S 1.6 quenched from the melt, and that r²SCAN+rVV10 relaxed to zero stress. Its lower part is held, and carries three split water molecules. That potential placed the water, and annealed the slab, and r²SCAN+rVV10 then chose among several forms. The top's F atoms took the places of the hydroxyls from four split water molecules. Learned potentials proposed the layer's packing. For this record DFT relaxed all but the 49 held atoms of the slab's 153 (Hf₂₈C₂₄H₃₄N₄O₅₅F₈), in a periodic cell of 11.05 by 10.82 Å at 92° (1.19 nm²) that is 32.5 Å high. Those atoms and that height are the full layer's.", "dft": "Plane-wave PAW DFT, with a cutoff of 570 eV (around which the plane waves fade out), the Γ point alone, Gaussian smearing of 0.01 eV and a dipole correction. Each gas is one molecule in a box, at the same cutoff. Structures were converged on r²SCAN+rVV10's own forces, to 0.05 eV/Å, or at worst 0.1, unless a doubt says otherwise, by our optimiser, in which a learned potential only chooses the next point. Each energy is then a single point with a search for lower electronic states, magnetic ones included. The values in HSE06-D3(BJ), optB88-vdW, rev-vdW-DF2 and ωB97M-V are such single points on r²SCAN+rVV10's structures, and not those methods' own minima or saddles.", "search": "The structures were proposed by the potential PET-MAD (PET-MAD-S 1.6, learned from r²SCAN without spin), with D3(BJ) added. For binding, the whole precursor was dropped on the layer from up to 32 starts, and the lowest were briefly annealed with the layer. A reaction's own start counts as bound too, unless the potential's way in to it has a hump that would hinder it. A lower start behind such a hump is noted, or listed as a reaction if it binds by over 1.8 eV. Each search's energies count from the lowest, in DFT, of a few forms of the layer alone, among them any lower one that it had itself made. These reactions were searched, unless a note says otherwise: the sort that is fastest on the clean face and up to two others, at the roomiest places that the layer leaves, and the likeliest of a few sorts of attack on the inhibitor. For each, the precursor was lowered into the layer from up to 32 starts, held with its bonds half made, and annealed. The lowest structures were climbed to saddles, or scanned along those bonds. Where the top was low, the precursor was also drawn back out by stages, to look for a higher point on its way in. DFT then converged the best path's top and its products, but didn't follow the path between them. A saddle has a negative curvature in DFT along the reacting bonds, and may have soft unstable motions besides. Where none was reached, the top is a structure that springs held, without the springs' energy, which can lie above or below the true saddle. Where the way in has a top too, the values are for the one whose free energy at 500 K is estimated to be higher, and each rate takes whichever is higher by its own method and temperature. A second learned potential also annealed some of the best structures, and its structure is used where DFT found that clearly lower. A lower pose or path, or another reaction altogether, may exist.", "states": "All of these are r²SCAN+rVV10's, unless a key names another method. An atom's number is its place in the cell, and a bonded neighbour is any atom within about 1.3 times the sum of the covalent radii, which at a saddle can be a mere contact. Energies count from the surface before the step, with any arriving gas far away. A slab's gap and edges are those of the whole thin slab at its k-points, surface states and underside included, so they aren't the material's own. The dipole is the whole cell's, and is positive where its positive end is on top. The room above a site is the mean distance to the inhibitors' nearest heavy atom from points 1.5, 3 and 4.5 Å above it, each counted up to 6 Å. Positions are those of the precursor and the atoms that hold it, with the vacuum along +z.", "rates": "Rates are by transition-state theory, from each named method's energies on r²SCAN+rVV10's structures, with a value for each temperature. The spread is the range of the methods' logarithms. rev-vdW-DF2 and optB88-vdW are close kin, so their agreement shows little. Gases are ideal, with their translation, rigid rotation, symmetry number and spin. Vibrations from the clean face are r²SCAN+rVV10's harmonic ones for the same sort of state without the inhibitor, so they leave out any entropy that crowding takes. Estimated vibrations come from a rule of ours, which turns a gas's rigid motions into soft vibrations and is fitted to calculated ones, so their prefactors are only typical ones. On 919 calculated states, most of them outside that fit, it misses the free energy's thermal part by 12% on average (about 13-fold in a rate at 280 °C), and by far more with bulky ligands, so it's shifted to match a like calculated state where there is one. Every site is taken to cover 0.2 nm², to match the calculated one, to ignore its neighbours and to trap each molecule that strikes it while it's empty. Desorption follows from that by detailed balance. “At once” marks a constant over kT/h, about 10¹³ s⁻¹, where this theory fails and no spread is given. A reaction's rate is how fast an unreacted site is converted for good, if that were its only reaction. A product can fall back until its by-product leaves, or until a further step uses it up, which is assumed to take a second. Only the time that a site spends unreacted is counted, so a rate can exceed that step's. The rate includes the wait for a molecule, so it can't exceed the collisions, and methods that all reach that limit may still differ on the barrier. Tunnelling, other conformers and a weakly bound molecule's free gliding are left out, so the spread isn't the whole error. These are single steps on an ideal face, and not rates of growth."}, "known_errors": ["This method's transition states missed our check against measurements: r²SCAN+rVV10 put 18 of 19, mostly of small molecules on silicon and metals, lower against the gas than experiments do, and was off by 0.38 eV on average (76% of their mean size, or 3.7 decades in a rate at 250 °C), and rev-vdW-DF2 by 0.30 eV (59%). A second check judged r²SCAN+rVV10's mean errors by pass marks that we fixed beforehand. Its measurements are mostly of small molecules, and its desorptions mostly of weakly bound ones, near 200 K. The 55 free-energy barriers to desorption from metals were 22% off, mostly too high, which passes, but is no better than guessing one value for all (rev-vdW-DF2 was 30% off, mostly too low, and misses). Without Au and Ag r²SCAN+rVV10's error is 32%, which would miss. The 31 on bare oxides and graphite were 18% off, which passes (rev-vdW-DF2 was 29% off, and misses). The 20 prefactors of desorption were 1.5 decades off, mostly too high, which only just passes, but is no better than guessing one value for all. The 16 free-energy barriers to a first reaction on metals were 26% off, mostly too low, which misses (rev-vdW-DF2 was 26% off, mostly too low, and misses). The 14 free-energy barriers to a layer's decomposition on metals were 51% off, mostly too high, which misses, and is no better than guessing one value for all (rev-vdW-DF2 was 50% off, and misses). The worst was four times too high, in a perfect layer that left its fragments no free site, and 3 more layers gave no value. The 10 chances that a precursor reacts at a collision were 4.2 decades off, too high in 8, which misses, and is no better than guessing one value for all (rev-vdW-DF2 was 4.0 decades off, too high in 8, and misses). About half of those references are our estimates from the dose that saturates a face, whereas the calculation is for its best site. The 12 chances that H₂ or CH₄ reacts at a collision with a metal were 1.6 decades off, too high in 12, which passes (rev-vdW-DF2 was 1.0 decades off, too high in 10, and passes). The 43 full layers' densities were 27% off, which misses. On metals the outcome was right for 42 of 43 molecules that react on heating, and 18 of 27 that leave whole, which misses. Another 5 of its slowest cases hadn't ended. No rate was checked for a precursor of Mo, Ru or Hf, on a native oxide, or for any precursor on a layer.", "The layer is one packing in a small periodic cell, on an ideal slab, and a missing molecule repeats in every cell. A real layer has a range of gaps, and boundaries and dirt, and can spread aside to make room. A co-reactant can also change it, as by hydrolysing a silane's remaining ligands. So these numbers don't say whether a real film grows. No barrier in a layer has been checked against a measurement.", "Forty cases on layers were searched again, from another seed and with twice the effort. In r²SCAN+rVV10, 76 bound states moved by 0.06 eV on average (5% of the binding), and three were lower by 0.2 to 0.9 eV. 126 reactions' tops moved by 0.15 eV (13% of their mean distance from the gas's level): 12 were lower by 0.2 to 1.3 eV, and 14 higher by 0.2 to 1.0. So the fastest rate at 250 °C moved over a hundredfold on 17 of 75 faces. Both searches share their potentials and their rules for sites, and can miss the same path.", "Outside the rates, energies are electronic ones, extrapolated to no smearing, with no zero-point, thermal or entropy terms and no spin–orbit coupling. They hold for this slab and coverage, and the slab's size wasn't varied for this case.", "These are calculated steps on ideal slabs, and no forecast of whether or where a film grows, even where the methods agree. A rule that we built on such steps called 22 of 50 published cases of selective deposition rightly (44%), where always saying “no selectivity” gets 25.", "The fluorinated HfO₂ slab isn't in its lowest form. The values here count from the slab as it was prepared, unless they say otherwise."], "doubts": ["This is one patch of 1.2 nm² of one glass, whose sites differ from each other and from other patches'."], "on_the_full_layer": {"the_layer_alone": {"room_above_the_roomiest_site_Å": 2.9, "gap_eV": {"r²SCAN+rVV10": 3.77, "HSE06-D3(BJ)": 4.8}, "band_edges_from_the_vacuum_eV": {"r²SCAN+rVV10": {"highest_filled": -5.29, "lowest_empty": -1.52}, "HSE06-D3(BJ)": {"highest_filled": -5.95, "lowest_empty": -1.15}}, "dipole_e_Å": 0.84}, "binding": {"value": {"quantity": "adsorption energy of the whole precursor, which is negative where it binds", "eV": {"r²SCAN+rVV10": -0.55, "HSE06-D3(BJ)": -0.68, "optB88-vdW": -0.69, "rev-vdW-DF2": -0.45, "ωB97M-V": -0.63}, "agreement": "The slab's 5 methods with dispersion agree on the sign, and span 0.24 eV, or 44% of r²SCAN+rVV10's value."}, "held_by": "no bond or hydrogen bond, going by distances", "shortest_distances_Å": {"its Hf to an inhibitor's C": 3.5}, "height_of_its_Hf_above_the_undisturbed_layer's_highest_heavy_atom_Å": 1.2, "bader_charge_of_the_bound_molecule_e": -0.02}, "reactions": [{"sort": "scission of its Hf–Cl bond", "equation": "HfCl₄ → HfCl₃* + Cl*"}, {"sort": "a swap of its Cl for the face's F", "equation": "F* + HfCl₄ → Cl* + HfFCl₃"}, {"sort": "an attack at the N that anchors the whole inhibitor, which it carries off", "equation": "[C₆H₇N]* + HfCl₄ → [C₆H₇N]·HfCl₄", "outcome": "DFT converged a saddle, which in the learned potential leads from the whole precursor to the products. On the way in between the inhibitors, the potential found no hump that lay above both its own top of the reaction and a level 1.1 eV under the gas.", "doubts": ["Some of these results are doubtful; see the notes after them."], "values": [{"quantity": "energy of the saddle, from the layer and the gas apart", "eV": {"r²SCAN+rVV10": 0.05, "HSE06-D3(BJ)": -0.09, "optB88-vdW": -0.12, "rev-vdW-DF2": 0.08, "ωB97M-V": 0.0}, "agreement": "The slab's 5 methods with dispersion disagree on the sign, and span 0.20 eV, about a value near zero."}, {"quantity": "barrier, from the bound precursor to the saddle", "eV": {"r²SCAN+rVV10": 0.6, "HSE06-D3(BJ)": 0.59, "optB88-vdW": 0.57, "rev-vdW-DF2": 0.53, "ωB97M-V": 0.63}, "agreement": "The slab's 5 methods with dispersion span 0.10 eV, or 17% of r²SCAN+rVV10's value."}, {"quantity": "reaction energy with all the products on the surface, from the layer and the gas apart", "eV": {"r²SCAN+rVV10": -0.33, "HSE06-D3(BJ)": -0.54, "optB88-vdW": -0.46, "rev-vdW-DF2": -0.25, "ωB97M-V": -0.44}, "agreement": "The slab's 5 methods with dispersion agree on the sign, and span 0.29 eV, or 88% of r²SCAN+rVV10's value."}, {"quantity": "reaction energy with its last product in the gas, from the layer and the gas apart", "eV": {"r²SCAN+rVV10": 0.85, "HSE06-D3(BJ)": 0.87, "optB88-vdW": 0.97, "rev-vdW-DF2": 0.75, "ωB97M-V": 0.91}, "agreement": "The slab's 5 methods with dispersion agree on the sign, and span 0.22 eV, or 26% of r²SCAN+rVV10's value."}], "states": [{"state": "the reaction's top", "energy_eV": 0.05, "lengths_Å": {"Hf154–N98": 3.64, "N98–Hf74": 3.49}, "height_of_its_Hf_above_the_undisturbed_layer's_highest_heavy_atom_Å": 1.7, "bonded_neighbours_Å": {"Hf74": "O51 1.98, O58 2.00, O66 2.03, F82 2.19, F72 2.22, F95 2.25, F77 2.29", "N98": "H106 1.01, H105 1.01, C99 1.39", "Hf154": "Cl156 2.30, Cl158 2.30, Cl155 2.31, Cl157 2.31"}, "bader_charges_e": {"Hf74": 2.77, "N98": -1.22, "Hf154": 2.4}, "gap_eV": {"r²SCAN+rVV10": 2.81, "HSE06-D3(BJ)": 3.56}, "dipole_e_Å": 0.44}, {"state": "the products on the surface", "energy_eV": -0.33, "lengths_Å": {"Hf154–N98": 2.45, "N98–Hf74": 4.44}, "height_of_its_Hf_above_the_undisturbed_layer's_highest_heavy_atom_Å": 1.4, "bonded_neighbours_Å": {"Hf74": "O51 1.98, O58 2.00, O66 2.04, F82 2.19, F72 2.23, F95 2.26, F77 2.27", "N98": "H106 1.02, H105 1.03, C99 1.44, Hf154 2.45", "Hf154": "Cl156 2.32, Cl158 2.33, Cl155 2.34, Cl157 2.37, N98 2.45"}, "bader_charges_e": {"Hf74": 2.78, "N98": -1.21, "Hf154": 2.44}, "gap_eV": {"r²SCAN+rVV10": 3.54, "HSE06-D3(BJ)": 4.46}, "dipole_e_Å": -0.01}, {"state": "the surface without what leaves", "energy_eV": 0.85, "bonded_neighbours_Å": {"Hf74": "O51 1.97, O58 2.01, O66 2.05, F82 2.20, F72 2.22, F95 2.23, F77 2.28"}, "bader_charges_e": {"Hf74": 2.78}, "gap_eV": {"r²SCAN+rVV10": 3.85, "HSE06-D3(BJ)": 4.89}, "dipole_e_Å": 0.73}], "notes_on_the_results": {"doubts": ["Its saddle is so flat that the precursor's and the reacting atoms' vibrations show no unstable mode, so it may be only a shoulder."]}}], "rates": {"celsius": [150, 250, 350], "gas_pressure_Pa": 10, "log10_collisions_with_a_site_per_second": [4.2, 4.1, 4.1], "the_whole_molecule": {"vibrations": "estimated", "entropy_of_adsorption_J_per_mol_K_at_250_C_and_1_bar": -164, "desorption": {"log10_prefactor_per_second_at_250_C": 16.5, "arrhenius_activation_energy_eV_at_250_C": {"r²SCAN+rVV10": 0.44, "optB88-vdW": 0.57, "HSE06-D3(BJ)": 0.57, "ωB97M-V": 0.52}, "log10_rate_constant_per_second": {"r²SCAN+rVV10": [11.2, 12.3, 12.9], "rev-vdW-DF2": [12.4, "at once", "at once"], "optB88-vdW": [9.6, 10.9, 11.8], "HSE06-D3(BJ)": [9.7, 11.0, 11.9], "ωB97M-V": [10.3, 11.5, 12.3], "spread": [2.8, null, null]}}, "log10_share_of_sites_taken_if_it_did_not_react": {"r²SCAN+rVV10": [-7.1, -8.2, -8.9], "rev-vdW-DF2": [-8.3, -9.1, -9.7], "optB88-vdW": [-5.5, -6.8, -7.7], "HSE06-D3(BJ)": [-5.5, -6.9, -7.8], "ωB97M-V": [-6.1, -7.4, -8.2], "spread": [2.8, 2.3, 2.0]}}, "reactions": [{"equation": "HfCl₄ → HfCl₃* + Cl*"}, {"equation": "F* + HfCl₄ → Cl* + HfFCl₃"}, {"equation": "[C₆H₇N]* + HfCl₄ → [C₆H₇N]·HfCl₄, where the inhibitor's group is in square brackets", "vibrations": "estimated", "over_its_transition_state_from_the_bound_molecule": {"log10_prefactor_per_second_at_250_C": 11.6, "log10_rate_constant_per_second": {"r²SCAN+rVV10": [4.5, 5.9, 6.8], "rev-vdW-DF2": [5.3, 6.5, 7.3], "optB88-vdW": [4.9, 6.2, 7.1], "HSE06-D3(BJ)": [4.6, 6.0, 6.9], "ωB97M-V": [4.2, 5.6, 6.6], "spread": [1.1, 0.9, 0.7]}}, "log10_rate_per_site_per_second_if_it_were_the_only_reaction": {"r²SCAN+rVV10": [-4.4, -2.7, -2.1], "rev-vdW-DF2": [-3.4, -2.6, -2.3], "optB88-vdW": [-5.8, -3.7, -2.2], "HSE06-D3(BJ)": [-4.6, -2.7, -1.5], "ωB97M-V": [-5.1, -3.1, -2.0], "spread": [2.4, 1.1, 0.8]}}]}}, "on_the_layer_with_one_molecule_missing": {"the_layer_alone": {"room_above_the_roomiest_site_Å": 3.9, "gap_eV": {"r²SCAN+rVV10": 3.72, "HSE06-D3(BJ)": 4.7}, "band_edges_from_the_vacuum_eV": {"r²SCAN+rVV10": {"highest_filled": -5.34, "lowest_empty": -1.62}, "HSE06-D3(BJ)": {"highest_filled": -5.97, "lowest_empty": -1.27}}, "dipole_e_Å": 0.79}, "binding": {"value": {"quantity": "adsorption energy of the whole precursor, which is negative where it binds", "eV": {"r²SCAN+rVV10": -1.38, "HSE06-D3(BJ)": -1.66, "optB88-vdW": -1.26, "rev-vdW-DF2": -1.02, "ωB97M-V": -1.54}, "agreement": "The slab's 5 methods with dispersion agree on the sign, and span 0.64 eV, or 46% of r²SCAN+rVV10's value."}, "held_by": "bonding of its Hf to the face's F, bonding of its Cl to the face's Hf, bonding of its Hf to the face's O and hydrogen bonding of its Cl to an inhibitor's H", "shortest_distances_Å": {"its Hf to the face's O": 2.21, "its Cl to the face's Hf": 2.57, "its Hf to the face's F": 2.01}, "height_of_its_Hf_above_the_undisturbed_layer's_highest_heavy_atom_Å": -2.7, "bader_charge_of_the_bound_molecule_e": -0.05, "changes_among_the_surface's_own_bonds": "Hf84–F97 formed, and Hf55–F97, F72–Hf74 and Hf79–O81 parted", "notes_on_the_results": {"doubts": ["The whole precursor binds more strongly once it has entered between the inhibitors, which is listed as a reaction."]}}, "reactions": [{"sort": "scission of its Hf–Cl bond", "equation": "HfCl₄ → HfCl₃* + Cl*"}, {"sort": "a swap of its Cl for the face's F", "equation": "F* + HfCl₄ → Cl* + HfFCl₃"}, {"sort": "an attack at the N that anchors the whole inhibitor, which it carries off", "equation": "[C₆H₇N]* + HfCl₄ → [C₆H₇N]·HfCl₄", "outcome": "DFT converged a saddle, which in the learned potential leads from the whole precursor to the products. On the way in between the inhibitors, the potential found no hump that lay above both its own top of the reaction and a level 1.1 eV under the gas.", "values": [{"quantity": "energy of the saddle, from the layer and the gas apart", "eV": {"r²SCAN+rVV10": -0.18, "HSE06-D3(BJ)": -0.36, "optB88-vdW": -0.32, "rev-vdW-DF2": -0.09, "ωB97M-V": -0.2}, "agreement": "The slab's 5 methods with dispersion agree on the sign, and span 0.27 eV, or 150% of r²SCAN+rVV10's value."}, {"quantity": "barrier, from the bound precursor to the saddle", "eV": {"r²SCAN+rVV10": 1.19, "HSE06-D3(BJ)": 1.29, "optB88-vdW": 0.95, "rev-vdW-DF2": 0.93, "ωB97M-V": 1.34}, "agreement": "The slab's 5 methods with dispersion span 0.41 eV, or 34% of r²SCAN+rVV10's value."}, {"quantity": "reaction energy with all the products on the surface, from the layer and the gas apart", "eV": {"r²SCAN+rVV10": -0.61, "HSE06-D3(BJ)": -0.86, "optB88-vdW": -0.72, "rev-vdW-DF2": -0.51, "ωB97M-V": -0.68}, "agreement": "The slab's 5 methods with dispersion agree on the sign, and span 0.35 eV, or 57% of r²SCAN+rVV10's value."}, {"quantity": "reaction energy with its last product in the gas, from the layer and the gas apart", "eV": {"r²SCAN+rVV10": 0.64, "HSE06-D3(BJ)": 0.67, "optB88-vdW": 0.76, "rev-vdW-DF2": 0.54, "ωB97M-V": 0.69}, "agreement": "The slab's 5 methods with dispersion agree on the sign, and span 0.22 eV, or 34% of r²SCAN+rVV10's value."}], "states": [{"state": "the reaction's top", "energy_eV": -0.18, "lengths_Å": {"Hf140–N112": 3.29, "N112–Hf55": 2.92}, "height_of_its_Hf_above_the_undisturbed_layer's_highest_heavy_atom_Å": 0.4, "bonded_neighbours_Å": {"Hf55": "O81 1.92, F97 1.96, F72 2.03, F96 2.09, F70 2.16, F94 2.17", "N112": "H119 1.01, H120 1.01, C113 1.39", "Hf140": "Cl141 2.30, Cl144 2.31, Cl143 2.31, Cl142 2.32"}, "bader_charges_e": {"Hf55": 2.78, "N112": -1.31, "Hf140": 2.39}, "gap_eV": {"r²SCAN+rVV10": 3.1, "HSE06-D3(BJ)": 3.87}, "dipole_e_Å": 0.35}, {"state": "the products on the surface", "energy_eV": -0.61, "lengths_Å": {"Hf140–N112": 2.38, "N112–Hf55": 3.91}, "height_of_its_Hf_above_the_undisturbed_layer's_highest_heavy_atom_Å": 0.0, "bonded_neighbours_Å": {"Hf55": "O81 1.91, F97 1.95, F72 2.01, F96 2.07, F70 2.17, F94 2.17", "N112": "H119 1.02, H120 1.02, C113 1.44, Hf140 2.38", "Hf140": "Cl143 2.33, Cl142 2.34, Cl141 2.35, Cl144 2.36, N112 2.38"}, "bader_charges_e": {"Hf55": 2.79, "N112": -1.2, "Hf140": 2.45}, "gap_eV": {"r²SCAN+rVV10": 3.44, "HSE06-D3(BJ)": 4.21}, "dipole_e_Å": 0.09}, {"state": "the surface without what leaves", "energy_eV": 0.64, "bonded_neighbours_Å": {"Hf55": "F97 1.93, F72 2.03, F96 2.08, F94 2.14, F70 2.18, O81 1.93"}, "bader_charges_e": {"Hf55": 2.8}, "gap_eV": {"r²SCAN+rVV10": 4.31, "HSE06-D3(BJ)": 5.2}, "dipole_e_Å": 0.45}]}, {"sort": "the whole precursor's entry between the inhibitors, to bind there", "equation": "HfCl₄ → HfCl₄*, between the inhibitors"}], "rates": {"celsius": [150, 250, 350], "gas_pressure_Pa": 10, "log10_collisions_with_a_site_per_second": [4.2, 4.1, 4.1], "the_whole_molecule": {"vibrations": "estimated", "entropy_of_adsorption_J_per_mol_K_at_250_C_and_1_bar": -192, "desorption": {"log10_prefactor_per_second_at_250_C": 17.9, "arrhenius_activation_energy_eV_at_250_C": {"r²SCAN+rVV10": 1.31, "rev-vdW-DF2": 0.95, "optB88-vdW": 1.2, "HSE06-D3(BJ)": 1.59, "ωB97M-V": 1.47}, "log10_rate_constant_per_second": {"r²SCAN+rVV10": [2.3, 5.3, 7.3], "rev-vdW-DF2": [6.6, 8.7, 10.2], "optB88-vdW": [3.7, 6.4, 8.2], "HSE06-D3(BJ)": [-1.0, 2.6, 5.1], "ωB97M-V": [0.4, 3.8, 6.0], "spread": [7.6, 6.1, 5.1]}}, "log10_share_of_sites_taken_if_it_did_not_react": {"r²SCAN+rVV10": [0.0, -1.2, -3.2], "rev-vdW-DF2": [-2.4, -4.6, -6.1], "optB88-vdW": [-0.1, -2.3, -4.2], "HSE06-D3(BJ)": [0.0, 0.0, -1.0], "ωB97M-V": [0.0, -0.2, -2.0], "spread": [2.4, 4.6, 5.1]}}, "reactions": [{"equation": "HfCl₄ → HfCl₃* + Cl*"}, {"equation": "F* + HfCl₄ → Cl* + HfFCl₃"}, {"equation": "[C₆H₇N]* + HfCl₄ → [C₆H₇N]·HfCl₄, where the inhibitor's group is in square brackets", "vibrations": "estimated", "over_its_transition_state_from_the_bound_molecule": {"log10_prefactor_per_second_at_250_C": 13.1, "log10_rate_constant_per_second": {"r²SCAN+rVV10": [-1.6, 1.2, 3.1], "rev-vdW-DF2": [1.5, 3.7, 5.3], "optB88-vdW": [1.3, 3.6, 5.1], "HSE06-D3(BJ)": [-2.8, 0.2, 2.3], "ωB97M-V": [-3.3, -0.2, 1.9], "spread": [4.8, 3.9, 3.4]}}, "log10_rate_per_site_per_second_if_it_were_the_only_reaction": {"r²SCAN+rVV10": [-3.8, -0.7, -0.2], "rev-vdW-DF2": [-1.1, -0.9, -0.9], "optB88-vdW": [-4.0, -1.7, -0.6], "HSE06-D3(BJ)": [-7.4, -2.3, 0.2], "ωB97M-V": [-6.3, -1.5, -0.3], "spread": [6.3, 1.6, 1.1]}}, {"equation": "HfCl₄ → HfCl₄*, between the inhibitors"}]}}, "run_times": ["annealing of the layer with the learned potential PET-MAD and D3(BJ), 2 runs (139 to 153 atoms): 311 to 340 s each on 16 vCPUs (Intel Xeon).", "search for the precursor's poses on the layer with the learned potential PET-MAD and D3(BJ), 2 runs (144 to 158 atoms): 669 to 1,133 s each on 16 vCPUs (AMD EPYC, Intel Xeon).", "search for the precursor's reaction in the layer with the learned potential PET-MAD and D3(BJ), 6 runs (144 to 158 atoms): 2,323 to 3,644 s each on 16 vCPUs (AMD EPYC, Intel Xeon).", "r²SCAN+rVV10 relaxation of a molecule in the DFT code, with the learned potential PET-MAD choosing the steps, 3 runs (5 atoms): 37 to 39 s each on 8 vCPUs (AMD EPYC, Intel Xeon).", "r²SCAN+rVV10 single point of a molecule in the DFT code, with a search for lower electronic states, 3 runs (5 atoms): 35 to 42 s each on 8 vCPUs (AMD EPYC).", "r²SCAN+rVV10 relaxation, with the learned potential PET-MAD choosing the steps, 22 runs (125 to 158 atoms): 33 to 361 s each on 16 vCPUs (AMD EPYC, Intel Xeon).", "anneals by molecular dynamics, and relaxations with a learned potential, and not DFT, 10 runs (144 to 158 atoms): 58 to 136 s each on one shared H100.", "r²SCAN+rVV10 single point, with a search for lower electronic states, 23 runs (125 to 158 atoms): 213 to 1,495 s each on 16 vCPUs (AMD EPYC, Intel Xeon).", "r²SCAN+rVV10 search for a saddle in the DFT code, with the learned potential PET-MAD choosing the steps, 7 runs (144 to 158 atoms): 121 to 629 s each on 16 vCPUs (AMD EPYC, Intel Xeon).", "r²SCAN+rVV10 held relaxation, with the learned potential PET-MAD choosing the steps, 3 runs (144 to 158 atoms): 69 to 199 s each on 16 vCPUs (AMD EPYC, Intel Xeon).", "r²SCAN+rVV10 relaxation of a molecule in the DFT code, with the learned potential PET-MAD choosing the steps, 2 runs (19 atoms): 41 to 50 s each on 16 vCPUs (AMD EPYC).", "r²SCAN+rVV10 single point of a molecule in the DFT code, with a search for lower electronic states, 2 runs (19 atoms): 67 to 195 s each on 16 vCPUs (AMD EPYC, Intel Xeon).", "rev-vdW-DF2 single point, with a search for lower electronic states, 2 runs (139 to 153 atoms): 90 to 127 s each on 16 vCPUs (AMD EPYC).", "optB88-vdW single point, with a search for lower electronic states, 2 runs (139 to 153 atoms): 124 to 336 s each on 16 vCPUs (AMD EPYC, Intel Xeon).", "HSE06-D3(BJ) single point, with a search for lower electronic states, 2 runs (139 to 153 atoms): 504 to 685 s each on 16 vCPUs (AMD EPYC).", "ωB97M-V single point, with a search for lower electronic states, 2 runs (139 to 153 atoms): 2,089 to 4,113 s each on 16 vCPUs (AMD EPYC, Intel Xeon).", "rev-vdW-DF2 single point of a molecule in the DFT code, with a search for lower electronic states, 3 runs (5 atoms): 24 to 55 s each on 8 vCPUs (AMD EPYC, Intel Xeon).", "optB88-vdW single point of a molecule in the DFT code, with a search for lower electronic states, 3 runs (5 atoms): 24 to 61 s each on 8 vCPUs (AMD EPYC, Intel Xeon).", "HSE06-D3(BJ) single point of a molecule in the DFT code, with a search for lower electronic states, 3 runs (5 atoms): 47 to 69 s each on 8 vCPUs (AMD EPYC, Intel Xeon).", "ωB97M-V single point of a molecule in the DFT code, with a search for lower electronic states, 3 runs (5 atoms): 87 to 119 s each on 8 vCPUs (AMD EPYC, Intel Xeon).", "rev-vdW-DF2 single point of a molecule in the DFT code, with a search for lower electronic states, 2 runs (19 atoms): 32 to 55 s each on 16 vCPUs (AMD EPYC, Intel Xeon).", "optB88-vdW single point of a molecule in the DFT code, with a search for lower electronic states, 2 runs (19 atoms): 26 to 60 s each on 16 vCPUs (AMD EPYC, Intel Xeon).", "HSE06-D3(BJ) single point of a molecule in the DFT code, with a search for lower electronic states, 2 runs (19 atoms): 140 to 264 s each on 16 vCPUs (Intel Xeon).", "ωB97M-V single point of a molecule in the DFT code, with a search for lower electronic states, 2 runs (19 atoms): 534 to 856 s each on 16 vCPUs (Intel Xeon).", "rev-vdW-DF2 single points on 10 structures in the DFT code, with a search for lower electronic states (158 atoms): 665 s on 16 vCPUs (AMD EPYC).", "optB88-vdW single points on 10 structures in the DFT code, with a search for lower electronic states (158 atoms): 794 s on 16 vCPUs (AMD EPYC).", "HSE06-D3(BJ) single points on 10 structures in the DFT code, with a search for lower electronic states (158 atoms): 12,294 s on 16 vCPUs (Intel Xeon).", "ωB97M-V single points on 10 structures in the DFT code, with a search for lower electronic states (158 atoms): 21,457 s on 16 vCPUs (AMD EPYC).", "r²SCAN+rVV10 force constants by finite differences in the DFT code, 4 runs (153 to 158 atoms): 328 to 837 s each on 16 vCPUs (AMD EPYC, Intel Xeon).", "r²SCAN+rVV10 force constants by finite differences in the DFT code (5 atoms): 237 s on 8 vCPUs (Intel Xeon).", "rev-vdW-DF2 single points on 12 structures in the DFT code, with a search for lower electronic states (144 atoms): 2,699 s on 16 vCPUs (Intel Xeon).", "optB88-vdW single points on 12 structures in the DFT code, with a search for lower electronic states (144 atoms): 2,801 s on 16 vCPUs (Intel Xeon).", "HSE06-D3(BJ) single points on 12 structures in the DFT code, with a search for lower electronic states (144 atoms): 6,838 s on 16 vCPUs (AMD EPYC).", "ωB97M-V single points on 12 structures in the DFT code, with a search for lower electronic states (144 atoms): 28,639 s on 16 vCPUs (Intel Xeon)."]}